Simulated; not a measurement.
{"formula": "Zr4SnC2S", "space_group": "P-6m2", "property": "plasma frequency and Fermi velocity", "method": {"name": "r²SCAN", "program": "The DFT code and BoltzTraP2 26.3.1", "known_error": "In our tests on 28 metals, its plasma frequencies missed the measured ones by 13% in the median and were mostly too high, most of all in the magnets Fe and FeSn, at 1.7 and 2.6 times the measured."}, "notes": ["BoltzTraP2 interpolated the bands from 840 irreducible k-points. The sums over the Fermi surface are at 300 K, without spin–orbit coupling. The plasma frequency is Drude's, unscreened. All electrons are taken to have one mean free path λ, which isn't calculated. Correlations that make electrons heavier are left out."], "values": {"plasma_frequency_eV": 3.52, "rms_fermi_velocity_1e5_m_per_s": 4.52, "resistivity_times_mean_free_path_1e-16_ohm_m2": 19.4, "lowest_plasma_frequency_eV": 2.13, "highest_plasma_frequency_eV": 4.04, "resistivity_times_mean_free_path_along_best_axis_1e-16_ohm_m2": 15.1, "resistivity_times_mean_free_path_along_worst_axis_1e-16_ohm_m2": 44.2}, "structure": {"cell": {"a": 3.397, "c": 13.447}, "sites": [["Zr", "2g", 0, 0, 0.3645], ["Zr", "2h", "1/3", "2/3", 0.1798], ["Sn", "1a", 0, 0, 0], ["C", "2i", "2/3", "1/3", 0.2716], ["S", "1d", "1/3", "2/3", 0.5]], "relaxed_in": "r²SCAN", "starting_structure": "a calculated one from the Open Quantum Materials Database"}, "ground_state": {"method": "r²SCAN", "program": "dft", "energy_above_hull_meV_per_atom": 0, "magnetic_order": "none"}, "notes_on_the_results": {"notes": ["The plasma frequency is 4.04 eV in the ab plane and 2.13 along c, with a root mean square of 3.52. On their own k-mesh, these sums have 0.39 states per eV and atom at the Fermi level.", "The resistivity times λ is 15.1 × 10⁻¹⁶ Ω m² in the ab plane and 44.2 along c, with a harmonic mean of 19.4."]}, "run_times": {"this_property": ["r²SCAN single point with band energies, 2 runs (8 atoms, 432 k-points): 16 s (bands at 72 k-points) and 21 s (bands at 120 k-points) on 4 vCPUs (AMD EPYC).", "r²SCAN single point with band energies, 5 runs (8 atoms, 432 k-points): from 10 s (bands at 320 k-points) to 21 s (bands at 840 k-points) on 16 vCPUs (AMD EPYC), summing to 70 s.", "BoltzTraP2, band interpolation and Boltzmann transport, 4 runs (8 atoms, 5 bands): from 6 s (72 irreducible k-points) to 12 s (840 irreducible k-points) on 4 vCPUs (Intel Xeon), summing to 37 s.", "Together these used 24 vCPU-minutes."]}}